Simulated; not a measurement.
{"formula": "Bi2Mo3O10(TeO3)2", "space_group": "C2/c", "property": "band gap under pressure", "method": {"name": "r²SCAN, from cells of slightly less and more volume with the shape and atoms relaxed, at 0 K", "program": "dft", "known_error": "In our tests of r²SCAN on nine mostly stiff crystals without moments, the gap's dE/d ln V was on average 1.0 eV from the measured one and its dE/dP 7 meV per GPa, though a soft crystal's error per GPa can be many times that."}, "notes": ["The slopes leave out spin–orbit coupling, which can change them."], "structure": {"cell": {"a": 21.214, "b": 5.632, "c": 12.935, "beta": 123.95}, "sites": [["Bi", "8f", 0.2193, 0.1871, 0.3418], ["Mo", "4e", 0, 0.3568, 0.25], ["Mo", "8f", 0.1294, 0.1519, 0.9677], ["Te", "8f", 0.0941, 0.2994, 0.6572], ["O", "8f", 0.0437, 0.3322, 0.8777], ["O", "8f", 0.0453, 0.1646, 0.3754], ["O", "8f", 0.087, 0.4249, 0.2435], ["O", "8f", 0.1207, 0.1059, 0.7939], ["O", "8f", 0.1266, 0.065, 0.098], ["O", "8f", 0.1934, 0.3961, 0.7182], ["O", "8f", 0.1943, 0.1164, 0.49], ["O", "8f", 0.1977, 0.3723, 0.0299]], "relaxed_in": "r²SCAN", "starting_structure": "a guess, made by putting other elements into another crystal's structure, and relaxing or resizing it with learned potentials"}, "values": {"gap_slope_with_pressure_meV_per_GPa": -53.0, "gap_slope_with_log_volume_eV": 2.66, "least_direct_gap_slope_with_log_volume_eV": 2.72, "hydrostatic_bulk_modulus_GPa": 50.3}, "ground_state": {"method": "r²SCAN", "program": "dft", "energy_above_hull_meV_per_atom": 0, "band_gap_eV": 2.82, "band_gap_with_spin_orbit_eV": 2.75, "magnetic_order": "none"}, "notes_on_the_results": {"notes": ["With 2% less and more volume (steps of 0.02 in ln V), and the shape and atoms relaxed, the pressure changes by +1.11 and −0.90 GPa, which is a bulk modulus of 50.3 GPa. Each 1% of volume changes a by 0.39%, b by 0.26% and c by 0.45%, and the angles too.", "The r²SCAN gap changes by −55 meV when squeezed and by +52 meV when stretched, so dE/d ln V is 2.66 eV and dE/dP is −53.0 meV per GPa.", "The least direct gap changes by −61 meV when squeezed and by +48 meV when stretched, so its dE/d ln V is 2.72 eV and its dE/dP is −54.1 meV per GPa.", "The remaining notes are on the crystal's structure and ground state.", "Without spin–orbit coupling, a wide gap in r²SCAN of an oxide of Bi is typically within about 10% of the measured edge of absorption."]}, "run_times": {"this_property": ["r²SCAN relaxation in a fixed cell, 7 runs (46 atoms, 60 k-points): from 72 s (5 steps) to 2.3 min (8 steps) on 16 vCPUs (Intel Xeon), summing to 13 min.", "r²SCAN single point with band energies, 3 runs (46 atoms, 24 k-points): from 24 s (bands at 27 k-points) to 67 s (bands at 36 k-points) on 16 vCPUs (Intel Xeon), summing to 1.9 min.", "Together these used 4.0 vCPU-hours."]}}